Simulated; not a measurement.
{"formula": "Mn2(AsO4)(OH)", "space_group": "Pnnm", "property": "a calculation that gave no result", "of": {"calculation": "magnetocrystalline anisotropy", "settings": {"functional": "r2SCAN", "self-consistent": false}}, "method": {"name": "magnetocrystalline anisotropy, for the crystal as relaxed in r²SCAN+U (U = 1.7 eV on Mn)", "program": "dft"}, "notes": ["The remaining notes are on the crystal's structure and ground state.", "In our tests on oxides of divalent Mn or Ni, the gap in r²SCAN with a U was mostly too narrow, by up to 1.8 eV.", "r²SCAN+U can choose the wrong magnetic order, or give one to a crystal that really has none."], "caution": "The crystal's structure or ground state is in some doubt; see the notes after the results.", "structure": {"cell": {"a": 8.536, "b": 8.728, "c": 6.33}, "sites": [["Mn", "4e", 0, 0, 0.2481], ["Mn", "4g", 0.1422, 0.3672, 0], ["H", "4g", 0.2168, 0.0827, 0], ["As", "4g", 0.2452, 0.7451, 0], ["O", "4g", 0.1043, 0.609, 0], ["O", "4g", 0.1136, 0.128, 0], ["O", "4g", 0.4172, 0.6471, 0], ["O", "8h", 0.2249, 0.8592, 0.2154]], "relaxed_in": "r²SCAN+U (U = 1.7 eV on Mn)", "starting_structure": "a measured one from the Crystallography Open Database"}, "ground_state": {"method": "r²SCAN+U", "program": "dft", "energy_above_hull_meV_per_atom": 0, "magnetic_order": "antiferromagnetic"}, "notes_on_the_results": {"notes": ["The anisotropy is not settled, since the spins' response to spin–orbit coupling comes out unstable. An unstable response may be the method's fault, or the calculated collinear order may be no minimum.", "The remaining notes are on the crystal's structure and ground state.", "In rougher runs, whose k-points may differ, another magnetic order lies only 3.0 meV per Mn above the one that is given, and has a gap in r²SCAN+U that is about 0.3 eV narrower."]}, "run_times": {"this_calculation": ["r²SCAN single point with force-theorem magnetic anisotropy, stopped by an error, 2 runs (72 atoms, 3×3×3 k-mesh, spin-polarised): 6.0 to 7.2 min each on 16 vCPUs (AMD EPYC).", "r²SCAN single point with force-theorem magnetic anisotropy, stopped by an error (72 atoms, 3×3×3 k-mesh, spin-polarised): 4.1 min on 32 vCPUs (AMD EPYC).", "Together these used 5.7 vCPU-hours."]}}